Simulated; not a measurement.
{"molecule": "CuH(vtms)", "what": "The cross section and rate for the ionisation of hydrido(vinyltrimethylsilane)copper by electrons, with its polarisability, in the gas", "formula": "C5H13CuSi", "ligands": {"vtms": "vinyltrimethylsilane"}, "about": "Each species is calculated as one molecule in vacuum, in its lowest form found. Molecules are chosen to fill series, and some have never been made.", "series": ["The ions of Cu(vtms)X, in the gas"], "method": {"structure": "The lowest form found of the neutral, a singlet, from starts that the learned potential OrbMol-v2 proposed. It was relaxed in ωB97X-D3(BJ), in PySCF.", "cross_section": "The binary-encounter-Bethe (BEB) model of Kim and Rudd (Phys. Rev. A 50, 3954), a formula with no fitted constant, on the binding and kinetic energies of Hartree–Fock orbitals from PySCF 2.15.1. Those are in def2-TZVP. The level with the largest share (88%) of the orbital that ωB97X-D3(BJ)'s ion lacks is moved to ωB97M-V's vertical ionisation energy, as is any that lies above that, and the others keep Hartree–Fock's energies, which are often too deep. The rates depend strongly on those levels, so they're rougher than the peak. It's the total over all the ions that a collision gives, but leaves out excitation followed by autoionisation. Orbitals of like energies are listed together. Atoms beyond Ne have that basis uncontracted, and SBKJC core potentials, after Huo and Kim (Chem. Phys. Lett. 319, 576). Ionisation from those cores is left out.", "on_G₀W₀'s_levels": "The same sum, on ωB97X-D3(BJ)'s orbitals in that basis, with their binding energies from PySCF's G₀W₀ (density-fitted, by analytic continuation), and with no level moved. Each estimates a band of the photoelectron spectrum, without spin–orbit coupling, though beyond about 20 eV a real band often breaks up into satellites. Levels that DFT puts deeper than 40 eV only keep DFT's energies, and are marked so. A level's make-up is Löwdin's, in the free atoms' orbitals.", "dipole_and_polarisability": "ωB97M-V without its VV10 term, in PySCF, with all electrons in x2c-TZVPPall and diffuse functions. The polarisability is the electronic part alone, from the dipole in small static fields."}, "checks_against_measurements": ["On 1 measured peak cross section of a transition metal's compound, BEB on Hartree–Fock's levels is off by 0.30 Å² (2.0%), but that is too few to judge. BEB on G₀W₀'s levels is off by 9.7%.", "The rates, and the cross sections away from the peak, aren't checked.", "On 23 measured first photoelectron bands of transition metals' compounds (mostly closed shells), G₀W₀ is off by a mean of 0.25 eV (2.6%) and at most 0.7 eV, which passes the limit of 5% that was set beforehand. Their deeper levels aren't checked.", "On 16 measured polarisabilities (of hydrides, halides, three metallocenes and OsO4), ωB97M-V is off by a mean of 0.31 Å³ (3.6%), which passes the limit of 6% that was set beforehand, as do its trends. It had no case like this one, so this counts as unchecked."], "doubts": ["Some of these results are doubtful; see the notes after them."], "vertical_ionisation_energy_eV": {"ωB97M-V": 8.28, "PBE0-D3(BJ)": 8.2, "r²SCAN-D4": 8.32, "B2GP-PLYP-D3(BJ)": 9.19, "CCSD(T)": 8.53}, "Hartree–Fock_orbitals_[binding_eV,kinetic_eV,electrons]": [[8.6, 34.3, 2, "moved to the ionisation energy"], [11.2, 78.2, 2], [12.2, 46.9, 4], [12.2, 95.2, 2], [13.0, 217.7, 2], [13.3, 251.4, 4], [13.5, 202.4, 2], [13.9, 139.4, 2], [14.8, 28.3, 4], [15.2, 27.7, 4], [15.6, 25.1, 4], [16.3, 27.6, 2], [17.5, 32.5, 2], [18.7, 26.0, 2], [22.4, 34.4, 2], [25.4, 33.0, 4], [26.6, 28.9, 2], [29.3, 38.8, 2], [91.8, 137.4, 6], [140.5, 72.2, 2], [305.7, 435.9, 10]], "BEB_cross_section_Å²": {"10 eV": 0.348, "12 eV": 0.783, "15 eV": 2.06, "20 eV": 5.79, "30 eV": 11.6, "50 eV": 16.9, "70 eV": 18.3, "100 eV": 18.2, "200 eV": 15.2, "500 eV": 9.4, "1000 eV": 5.86}, "its_peak": {"eV": 82, "Å²": 18.5}, "BEB_rate_coefficient_for_Maxwellian_electrons_m³_per_s": {"kT = 2 eV": {"value": 4.9e-16, "with_the_methods'_highest_and_lowest_ionisation_energies": [3.2e-16, 5.1e-16]}, "kT = 3 eV": {"value": 3.4e-15, "with_the_methods'_highest_and_lowest_ionisation_energies": [2.8e-15, 3.5e-15]}, "kT = 5 eV": {"value": 2.2e-14, "with_the_methods'_highest_and_lowest_ionisation_energies": [1.9e-14, 2.2e-14]}, "kT = 10 eV": {"value": 1.2e-13, "with_the_methods'_highest_and_lowest_ionisation_energies": [1.1e-13, 1.2e-13]}}, "on_G₀W₀'s_levels": {"G₀W₀_levels_[binding_eV,kinetic_eV,electrons,make-up]": [[8.3, 71.8, 2, "45% H 1s, 30% Cu 4s"], [9.5, 182.6, 2, "66% Cu 3d, 25% C 2p"], [9.5, 233.5, 4, "88% Cu 3d"], [9.6, 257.4, 2, "98% Cu 3d"], [9.8, 200.0, 2, "75% Cu 3d"], [11.2, 37.5, 2, "65% C 2p"], [11.3, 43.0, 2, "62% C 2p"], [11.5, 62.0, 2, "52% C 2p"], [12.5, 62.0, 2, "65% C 2p"], [13.9, 27.5, 4, "58% C 2p, 38% H 1s"], [14.2, 28.0, 4, "60% C 2p, 36% H 1s"], [14.6, 24.4, 4, "59% C 2p, 32% H 1s"], [15.1, 26.3, 2, "60% C 2p, 26% H 1s"], [15.9, 30.4, 2, "65% C 2p, 20% H 1s"], [16.9, 24.7, 2, "65% C 2p, 20% H 1s"], [19.9, 34.8, 2, "35% C 2s, 29% H 1s"], [22.3, 33.8, 4, "51% C 2s, 37% H 1s"], [23.2, 29.2, 2, "48% C 2s, 31% H 1s"], [25.1, 39.1, 2, "63% C 2s"], [78.8, 137.3, 6, "100% Cu 3p", "DFT's"], [122.6, 72.0, 2, "99% Cu 3s", "DFT's"], [279.7, 435.5, 10, "99% C 1s", "DFT's"]], "BEB_cross_section_Å²": {"10 eV": 0.256, "12 eV": 0.978, "15 eV": 2.88, "20 eV": 7.5, "30 eV": 14.3, "50 eV": 20.0, "70 eV": 21.5, "100 eV": 21.2, "200 eV": 17.6, "500 eV": 10.9, "1000 eV": 6.81}, "its_peak": {"eV": 80, "Å²": 21.6}, "BEB_rate_coefficient_for_Maxwellian_electrons_m³_per_s": {"kT = 2 eV": 5.7e-16, "kT = 3 eV": 4.3e-15, "kT = 5 eV": 2.8e-14, "kT = 10 eV": 1.4e-13}, "agreement": "Its first level, at 8.32 eV, is within 1% of ωB97M-V's vertical ionisation energy. Its peak is 17% above that on Hartree–Fock's levels, and its rate at kT = 3 eV is 25% above theirs."}, "in_ωB97M-V": {"dipole_moment_D": 4.41, "mean_polarisability_Å³": 17.1}, "atoms_in_ωB97X-D3(BJ)_Å": "Cu 0.000 0.000 0.000; H 1.104 0.960 0.451; C -1.784 -0.740 -0.890; C -1.070 -1.774 -0.353; Si 0.274 -2.744 -1.255; C 0.754 -1.810 -2.800; C -0.431 -4.423 -1.689; C 1.729 -2.927 -0.100; H -2.633 -0.282 -0.368; H -1.622 -0.409 -1.923; H -1.373 -2.121 0.645; H -0.098 -1.679 -3.485; H 1.160 -0.814 -2.555; H 1.536 -2.364 -3.344; H 0.328 -5.040 -2.198; H -1.299 -4.329 -2.360; H -0.754 -4.965 -0.787; H 1.433 -3.433 0.832; H 2.150 -1.945 0.166; H 2.525 -3.526 -0.572", "notes_on_the_results": {"doubts": ["The double hybrid lies 0.87 eV outside the other functionals' range for the vertical ionisation energy. Either side may be wrong, as where one determinant describes a species badly."]}, "run_times": ["ωB97X-D3(BJ) relaxations of a neutral species, with its vibrations, and its single points in four functionals and with spin–orbit coupling, and its ions at that structure, its Hartree–Fock orbitals and its dipole in small fields, in PySCF (20 atoms): 1,104 s on 8 vCPUs (AMD EPYC).", "ωB97X-D3(BJ) single points of a neutral and its cation, with the neutral's Hartree–Fock orbitals and G0W0 levels, in PySCF (20 atoms): 122 s on 8 vCPUs (AMD EPYC)."]}